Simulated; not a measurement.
{"material": "amorphous SiO₂/largely crystalline HfO₂ with an oxide layer of 75% Sm and 25% Zr", "family": "dipole layers between amorphous silica and largely crystalline hafnia", "design": {"dopant": "Zr", "codopant": "Sm", "share": 75}, "added_cations_1e14_per_cm2": {"Sm": 5.44, "Zr": 1.81}, "method": "Learned potentials made this structure. NEP89 quenched the two films, and PET-MAD relaxed them, and then, with every mass set to 25 u, melted the middle of the stack at 5000 K, held it at 3200 K for 4.5 ps, cooled it to 1400 K in 9 ps and then to 100 K, and relaxed it. r²SCAN in our DFT code at 500 eV (PAW, Γ point, dipole correction) then relaxed it for up to 12 steps, towards 0.12 eV/Å. Atoms tagged 0 stayed where the potentials put them, and those tagged 2 moved as one body. The undoped stacks' and crystalline oxides' values were calculated beforehand in our DFT code, with the same PAW files. A threshold shift is the vacuum step of a blank, which is the same stack with a layer of HfO₂, less this stack's. The learned potential is poor for open 4f shells, so it melted Y in place of Sm, and only the DFT relaxation tells the two apart. There Sm is trivalent, with its 4f electrons held in the core, so their levels are left out of the gap.", "check_against_measurements": "This method missed its check: for six elements, differences between mean shifts were 0.32 V off, where 0.25 was allowed and predicting no change gives 0.44. That supports a large change's direction, and not its size. The other quantities are unchecked. No measured shift was compared for Sm. No measured shift was compared for Zr.", "limits": "There is no silicon channel, gate metal or fixed charge, and the layer was put at the interface by hand. The potentials have no explicit long-range electrostatics. PET-MAD's energies favour large dipoles more than r²SCAN's do, so it probably exaggerates differences between layers. The slab's free faces can set its gap. The melt's height is fixed by an assumed volume for each oxide, which the added thickness mostly repeats.", "note": "This is one small glass. Its step scatters from glass to glass by 0.6 to 1.2 V, depending on the layer, so only the mean of many is a prediction. A state's shares are as our DFT code divides it among the atoms, and another division would give other shares.", "caution": "Some of these results are doubtful; see the notes after them.", "zero_of_the_shifts": "The blank only adds HfO₂ to HfO₂, which should shift nothing, yet its vacuum step lies 0.26 ± 0.05 V from that of the stack with no layer, for an unknown cause. So the zero of these shifts is unsure by about that much, and those from the blank were mostly more negative than the measured ones.", "threshold_shift_of_all_cells_V": {"mean": -0.406, "standard_error": 0.067, "cells": 128, "mean_from_the_stack_with_no_layer": -0.142}, "r2SCAN": {"vacuum_step_hafnia_less_silica_eV": -1.195, "slab_gap_eV": 3.663, "highest_filled_state_shares": {"O": 0.95, "Si": 0.0, "Hf": 0.02, "Sm": 0.02, "Zr": 0.01}, "lowest_empty_state_shares": {"O": 0.41, "Si": 0.0, "Hf": 0.59, "Sm": 0.0, "Zr": 0.0}, "threshold_shift_V": -0.094, "largest_force_left_eV_per_angstrom": 0.156, "dopants": {"Sm": {"effective_coordination_number": 5.84, "oxygen_bond_angstrom": 2.371, "share_of_its_oxygens_on_Si": 0.36, "share_of_its_oxygens_on_Hf": 0.61}, "Zr": {"effective_coordination_number": 5.13, "oxygen_bond_angstrom": 2.078, "share_of_its_oxygens_on_Si": 0.33, "share_of_its_oxygens_on_Hf": 0.44}}, "Si_O_Si_bridges": 44, "oxygens_on_one_Si": 8, "O_O_bonds": 0}, "structure_from_the_learned_potentials": {"cell_angstrom": [10.5, 10.5, 29.0], "elements": "O O O Si O Si Si Si Si O O O Si O O Si O O Si O Si O O Si O Si O Si O Si O O O O O Si O O Si O Si O O O O O O Si O O O O O O O Si O Si Si Si Si O Si O O O O O Si O O O O Hf O Hf Hf O O O O O O O O O Hf Hf O O O Hf O Hf O O O O Hf O Hf O O O Hf O Hf Hf O O O O Hf Hf Hf O Hf Hf O Hf O O O Hf Hf Hf O O O Hf O Hf O O O O O O O O Hf O O O Sm O Zr O O O Sm O O O O Sm O O O O O Zr Sm Sm Sm", "tags": "101001111001011111000011000010001111110101010010000100011110101101010100221221221222211121211122222122112111212212211112111122121221112121111222111111111111111111111", "positions_angstrom": [[2.769, 5.415, 10.245], [8.64, 5.703, 7.598], [2.165, 9.782, 9.299], [5.654, 4.928, 6.788], [6.681, 10.021, 8.897], [5.357, 0.35, 8.698], [9.562, 4.763, 11.028], [3.544, 6.527, 11.103], [1.573, 4.828, 9.332], [6.353, 4.644, 8.234], [8.553, 8.902, 7.479], [1.048, 2.714, 12.618], [1.719, 0.686, 8.579], [8.459, 1.704, 11.417], [6.958, 5.863, 11.114], [9.263, 0.276, 11.438], [4.802, 0.82, 10.149], [2.292, 9.221, 14.203], [2.967, 1.622, 6.01], [2.766, 3.223, 5.698], [8.082, 9.222, 8.977], [2.188, 3.916, 8.067], [7.875, 7.861, 9.818], [1.484, 1.648, 11.48], [8.873, 7.211, 5.45], [7.969, 4.474, 8.444], [9.904, 9.843, 5.438], [2.728, 4.519, 6.652], [9.037, 4.027, 12.393], [0.227, 0.651, 5.979], [0.451, 7.987, 6.82], [4.494, 1.259, 5.516], [7.75, 2.184, 14.004], [9.093, 10.103, 9.963], [8.489, 4.293, 9.915], [3.352, 8.7, 8.941], [1.461, 1.72, 9.84], [7.55, 7.917, 12.561], [8.563, 2.838, 6.057], [3.046, 1.485, 11.954], [8.208, 5.837, 6.027], [6.43, 3.466, 12.231], [2.876, 1.287, 7.604], [6.383, 5.531, 13.793], [8.455, 3.114, 7.67], [5.592, 3.574, 5.922], [2.78, 7.223, 12.385], [9.53, 8.482, 6.266], [0.432, 0.506, 7.595], [6.58, 5.996, 5.98], [1.726, 0.815, 5.317], [4.003, 7.748, 10.12], [4.114, 5.325, 6.914], [0.811, 6.047, 8.606], [7.326, 1.817, 5.641], [7.986, 7.124, 11.264], [3.699, 9.569, 11.906], [4.331, 0.524, 11.669], [3.376, 8.596, 13.16], [1.43, 6.865, 7.354], [7.971, 2.792, 12.528], [1.761, 5.754, 6.203], [6.155, 5.116, 12.257], [0.493, 4.263, 10.414], [8.563, 4.352, 5.371], [4.615, 5.593, 11.937], [5.712, 1.647, 7.755], [4.41, 9.634, 8.153], [5.797, 2.002, 6.184], [8.858, 10.054, 12.808], [2.737, 7.598, 7.984], [9.898, 2.016, 5.675], [8.09, 3.058, 21.869], [9.564, 10.057, 23.254], [1.168, 4.1, 15.524], [9.566, 3.057, 23.254], [1.727, 8.306, 22.151], [7.113, 8.137, 15.885], [0.36, 4.805, 23.621], [2.84, 6.556, 21.866], [7.003, 6.665, 18.035], [5.561, 6.558, 21.672], [8.419, 1.308, 23.682], [3.168, 4.807, 23.68], [8.088, 6.56, 21.87], [1.95, 4.874, 20.073], [2.95, 3.191, 19.486], [2.379, 8.244, 16.319], [0.359, 8.307, 23.624], [2.076, 6.82, 17.87], [5.56, 10.057, 21.673], [3.368, 9.934, 19.636], [2.554, 1.265, 20.079], [8.296, 6.517, 19.542], [0.313, 3.056, 21.666], [5.608, 1.306, 23.629], [2.842, 3.057, 21.866], [8.419, 8.309, 23.683], [4.314, 3.056, 23.256], [3.554, 1.548, 15.166], [6.977, 1.308, 22.158], [3.166, 1.308, 23.679], [7.077, 3.172, 18.035], [9.461, 2.371, 17.61], [6.978, 4.808, 22.156], [4.171, 2.461, 17.857], [3.089, 6.578, 19.569], [8.694, 9.952, 19.66], [0.311, 10.056, 21.667], [1.51, 3.057, 18.162], [0.311, 6.557, 21.667], [8.42, 4.81, 23.681], [5.979, 8.519, 17.92], [6.975, 8.308, 22.159], [1.729, 4.805, 22.151], [5.085, 10.407, 18.615], [9.089, 8.517, 16.801], [0.707, 1.334, 17.518], [7.294, 8.356, 20.074], [4.311, 10.056, 23.257], [10.296, 0.052, 18.676], [0.472, 8.897, 16.142], [4.359, 8.93, 16.592], [5.374, 4.06, 17.567], [1.728, 1.307, 22.15], [9.564, 6.557, 23.254], [5.95, 0.588, 15.591], [5.608, 4.806, 23.626], [7.33, 4.763, 20.108], [4.311, 6.556, 23.256], [5.563, 3.056, 21.672], [4.298, 0.558, 16.814], [8.775, 10.17, 15.462], [4.509, 7.973, 19.208], [3.166, 8.307, 23.678], [2.147, 8.375, 20.085], [0.359, 1.308, 23.622], [6.118, 3.254, 15.752], [4.255, 4.825, 19.079], [2.497, 10.42, 17.739], [8.484, 3.219, 19.39], [2.839, 10.057, 21.867], [8.088, 10.058, 21.87], [5.607, 8.307, 23.631], [4.139, 5.912, 14.394], [4.752, 8.136, 13.866], [1.984, 2.813, 14.432], [0.813, 1.301, 15.469], [9.484, 8.003, 18.747], [5.152, 5.631, 16.344], [6.885, 9.41, 13.987], [2.385, 6.682, 15.275], [5.49, 0.739, 12.786], [9.546, 4.967, 18.87], [9.367, 6.526, 16.292], [7.296, 6.004, 15.741], [7.662, 9.792, 17.901], [9.469, 6.364, 11.296], [3.822, 3.738, 13.938], [7.965, 1.304, 20.027], [0.415, 0.412, 11.786], [5.288, 2.321, 14.227], [7.83, 1.628, 16.251], [0.536, 5.262, 17.227], [0.136, 10.116, 14.25]]}, "structure_after_r2SCAN": {"cell_angstrom": [10.5, 10.5, 29.0], "elements": "O O O Si O Si Si Si Si O O O Si O O Si O O Si O Si O O Si O Si O Si O Si O O O O O Si O O Si O Si O O O O O O Si O O O O O O O Si O Si Si Si Si O Si O O O O O Si O O O O Hf O Hf Hf O O O O O O O O O Hf Hf O O O Hf O Hf O O O O Hf O Hf O O O Hf O Hf Hf O O O O Hf Hf Hf O Hf Hf O Hf O O O Hf Hf Hf O O O Hf O Hf O O O O O O O O Hf O O O Sm O Zr O O O Sm O O O O Sm O O O O O Zr Sm Sm Sm", "tags": "101001111001011111000011000010001111110101010010000100011110101101010100221221221222211121211122222122112111212212211112111122121221112121111222111111111111111111111", "positions_angstrom": [[2.798, 5.482, 10.122], [8.64, 5.703, 7.598], [2.21, 9.795, 9.291], [5.654, 4.928, 6.788], [6.681, 10.021, 8.897], [5.366, 0.362, 8.678], [9.665, 4.817, 10.992], [3.653, 6.558, 10.925], [1.595, 4.833, 9.307], [6.353, 4.644, 8.234], [8.553, 8.902, 7.479], [0.954, 2.477, 12.58], [1.719, 0.686, 8.579], [8.696, 1.779, 11.195], [7.084, 5.956, 11.093], [9.323, 0.277, 11.181], [4.812, 0.917, 10.088], [2.561, 9.394, 13.969], [2.967, 1.622, 6.01], [2.766, 3.223, 5.698], [8.082, 9.222, 8.977], [2.188, 3.916, 8.067], [7.941, 8.061, 10.096], [1.479, 1.535, 11.39], [8.873, 7.211, 5.45], [7.969, 4.474, 8.444], [9.904, 9.843, 5.438], [2.728, 4.519, 6.652], [9.129, 4.08, 12.34], [0.227, 0.651, 5.979], [0.451, 7.987, 6.82], [4.494, 1.259, 5.516], [7.802, 2.233, 13.739], [9.177, 10.212, 9.682], [8.586, 4.357, 9.879], [3.396, 8.727, 8.874], [1.465, 1.76, 9.78], [7.834, 7.586, 12.954], [8.563, 2.838, 6.057], [3.003, 1.325, 11.909], [8.208, 5.837, 6.027], [6.596, 3.411, 11.747], [2.876, 1.287, 7.604], [6.25, 5.096, 13.57], [8.455, 3.114, 7.67], [5.592, 3.574, 5.922], [2.922, 7.263, 12.214], [9.53, 8.482, 6.266], [0.432, 0.506, 7.595], [6.58, 5.996, 5.98], [1.726, 0.815, 5.317], [4.151, 7.767, 9.965], [4.114, 5.325, 6.914], [0.811, 6.047, 8.606], [7.326, 1.817, 5.641], [8.143, 7.137, 11.438], [4.071, 9.522, 11.771], [4.42, 0.577, 11.617], [3.599, 8.584, 13.013], [1.43, 6.865, 7.354], [8.08, 2.824, 12.271], [1.761, 5.754, 6.203], [6.18, 4.999, 11.981], [0.584, 4.255, 10.432], [8.563, 4.352, 5.371], [4.702, 5.542, 11.617], [5.712, 1.647, 7.755], [4.423, 9.676, 8.072], [5.797, 2.002, 6.184], [8.784, 9.991, 12.45], [2.737, 7.598, 7.984], [9.898, 2.016, 5.675], [7.816, 3.169, 21.397], [9.289, 10.168, 22.781], [1.776, 4.41, 15.016], [9.291, 3.168, 22.781], [1.452, 8.418, 21.678], [7.198, 8.342, 15.79], [0.085, 4.916, 23.149], [2.565, 6.668, 21.394], [6.936, 6.576, 17.68], [5.286, 6.67, 21.2], [8.144, 1.42, 23.21], [2.893, 4.918, 23.208], [7.814, 6.671, 21.398], [1.87, 4.994, 19.608], [3.037, 3.354, 19.084], [2.569, 8.482, 16.044], [0.084, 8.419, 23.152], [2.205, 7.0, 17.534], [5.285, 10.168, 21.2], [3.407, 9.999, 19.331], [2.232, 1.396, 19.532], [8.262, 6.558, 19.167], [0.039, 3.168, 21.193], [5.333, 1.418, 23.157], [2.567, 3.168, 21.393], [8.145, 8.42, 23.21], [4.039, 3.167, 22.784], [3.772, 1.765, 15.114], [6.702, 1.42, 21.685], [2.892, 1.419, 23.207], [7.272, 3.065, 17.855], [9.794, 2.546, 17.633], [6.704, 4.919, 21.684], [4.511, 2.692, 17.771], [3.115, 6.704, 19.25], [8.723, 10.031, 19.328], [0.036, 10.167, 21.194], [1.832, 3.255, 17.576], [0.037, 6.669, 21.195], [8.146, 4.921, 23.209], [6.088, 8.646, 17.632], [6.7, 8.42, 21.687], [1.454, 4.917, 21.678], [5.182, 10.544, 18.474], [9.279, 8.715, 16.56], [0.971, 1.393, 17.41], [7.164, 8.473, 19.618], [4.036, 10.168, 22.784], [10.227, -0.024, 18.069], [0.653, 9.042, 15.862], [4.572, 9.182, 16.302], [5.744, 4.411, 17.546], [1.453, 1.419, 21.677], [9.29, 6.669, 22.781], [6.15, 0.805, 15.439], [5.334, 4.918, 23.154], [7.128, 4.84, 19.638], [4.037, 6.667, 22.784], [5.288, 3.168, 21.199], [4.561, 0.814, 16.694], [8.897, 10.237, 15.146], [4.45, 8.16, 18.843], [2.892, 8.418, 23.206], [2.069, 8.5, 19.686], [0.084, 1.419, 23.149], [6.396, 3.474, 15.669], [4.295, 5.036, 18.844], [2.677, 10.506, 17.421], [8.643, 3.312, 19.177], [2.564, 10.169, 21.394], [7.813, 10.169, 21.397], [5.332, 8.418, 23.159], [3.916, 5.717, 14.228], [4.911, 8.005, 13.744], [2.205, 2.762, 14.212], [0.914, 1.452, 15.374], [9.428, 8.082, 18.496], [5.142, 5.682, 16.09], [6.938, 9.598, 13.858], [2.308, 6.946, 15.002], [5.548, 0.904, 12.713], [9.554, 5.129, 18.606], [9.474, 6.722, 15.997], [7.357, 6.244, 15.185], [7.706, 10.019, 17.585], [9.626, 6.412, 11.266], [3.947, 3.572, 13.419], [8.149, 1.386, 19.741], [0.468, 0.238, 11.535], [5.572, 2.559, 14.124], [8.111, 1.749, 16.152], [0.75, 5.419, 16.831], [0.281, 10.244, 13.965]]}, "notes_on_the_results": {"known_limit": "Where our DFT code holds a lanthanide's 4f shell in the core, it uses pslibrary's PAW files with an added f projector. That projector was set by agreement with VASP, so a repeat in VASP isn't wholly independent. "}, "run_times": ["melt and quench of 2 cells with the learned potential PET-MAD, 64 runs (165 atoms): 2,221 to 6,675 s each on 4 vCPUs (AMD EPYC, Intel Xeon).", "r²SCAN relaxation in our DFT code, 128 runs (165 atoms): 161 to 1,222 s each on 16 vCPUs (AMD EPYC, Intel Xeon).", "HSE06 single point in our DFT code, 4 runs (165 atoms): 526 to 1,057 s each on 16 vCPUs (AMD EPYC, Intel Xeon)."]}